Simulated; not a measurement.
{"formula": "Sr2ScO4", "space_group": "I4/mmm", "property": "magnetic ground state among collinear orders", "method": {"name": "r²SCAN", "program": "dft", "known_error": "On oxides and halides that come out as metals without a U in our tests, it told rightly whether a magnet has a net moment or is an antiferromagnet in 25 of 44, and gave moments to 32 of 38 that have no magnetic order. Its competing phases and elements may have used one too. Put on one zero, their energies agreed within 0.13 meV per atom in nine of ten, but about one magnetic run in fifty ended in another state."}, "notes": ["The moments are spins alone, and a site's is that within a sphere whose radius is about 0.4 of its atom's shortest bond.", "A label such as O1 counts that element's sites, in the structure's order.", "Without a U, r²SCAN can turn an insulating oxide or halide with moments into a metal.", "r²SCAN can give a metal moments that are too large, or that the real one lacks, and can choose the wrong order."], "caution": "Some of these results are doubtful; see the notes after them.", "structure": {"cell": {"a": 4.085, "c": 12.607}, "sites": [["Sr", "4e", 0, 0, 0.3598], ["Sc", "2a", 0, 0, 0], ["O", "4c", 0, 0.5, 0], ["O", "4e", 0, 0, 0.1673]], "relaxed_in": "r²SCAN", "starting_structure": "a calculated one from the Alexandria database"}, "values": {"magnetic_order": "ferromagnetic", "kind_of_order_is_decided_in_this_method": true, "net_moment_μB_per_formula_unit": 1.0, "magnetisation_T": 0.11, "site_moments_μB": {"O1": 0.19, "O2": 0.31}, "spin_polarisation_at_fermi_level_percent": -100, "whole_band_gap_of_the_insulating_spin_eV": 5.09, "list_of_orders": [{"order": "parallel spins", "energy_meV_per_magnetic_atom": 0}, {"order": "spins opposed in none of the O1–O1 pairs at 2.89 Å, all of the O2–O2 pairs at 3.56 Å and all of the O1–O1 pairs at 6.30 Å", "energy_meV_per_magnetic_atom": 13.9}, {"order": "spins opposed in all of the O1–O1 pairs at 2.89 Å and none at 6.30 Å (0.2 μB on only half of the O)", "energy_meV_per_magnetic_atom": 14.3}]}, "ground_state": {"method": "r²SCAN", "program": "dft", "energy_above_hull_meV_per_atom": 111}, "notes_on_the_results": {"notes": ["By their coarse meshes of k-points, the list's energies can be several meV off.", "The polarisation is averaged over about 0.1 eV, and is negative since it favours the minority spin.", "This is the lowest state found from 12 collinear starts. The list's distances and energies, per O, are from rougher runs with fewer k-points, on the structure relaxed from parallel spins. With the two compared states relaxed and with the full k-points, the best other state lies 13.8 meV per O higher. The list leaves out further states, from +22 up.", "It is a half-metal, with its gap in the majority spin."]}}